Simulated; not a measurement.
{"formula": "LaMg3Bi3", "space_group": "P6_3/m", "property": "band gap", "method": {"name": "HSE06, without phonons or spin–orbit coupling, but for the values that name the coupling", "program": "dft", "known_error": "In our tests on 56 compounds of Tl, Pb or Bi, HSE06 without spin–orbit coupling missed the measured gap by 0.5 eV on average, and was usually too wide."}, "notes": ["The change that spin–orbit coupling makes to the gap is from HSE06 made self-consistent with it.", "The gap with the coupling is the one to compare with measurement.", "In our tests on 16 gaps under 4 eV, HSE06 with the coupling was 0.2 eV narrower than measured on average, and it can be 1 eV narrower in an ionic crystal.", "The remaining notes are on the crystal's structure and ground state.", "The ground state's two gaps alone don't show whether spin–orbit coupling has inverted the bands."], "caution": "Some of these results are doubtful; see the notes after them.", "structure": {"cell": {"a": 11.534, "c": 4.54}, "sites": [["La", "2c", "1/3", "2/3", 0.25], ["Mg", "6h", 0.4073, 0.0438, 0.25], ["Bi", "6h", 0.4294, 0.3026, 0.25]], "relaxed_in": "r²SCAN+rVV10", "starting_structure": "a calculated one from the Alexandria database"}, "values": {"band_gap_eV": 0.76, "gap_type": "indirect", "valence_top_at": "Γ", "conduction_bottom_at": "M", "least_direct_gap_eV": 0.88, "least_direct_gap_at": "Γ", "band_gap_with_spin_orbit_eV": 0.31, "least_direct_gap_with_spin_orbit_eV": 0.43}, "ground_state": {"method": "r²SCAN+rVV10", "program": "dft", "energy_above_hull_meV_per_atom": 116, "band_gap_eV": 0.66, "band_gap_with_spin_orbit_eV": 0.28, "magnetic_order": "none"}, "notes_on_the_results": {"notes": ["In so narrow a gap the coupling may have inverted the bands, which this calculation doesn't check.", "The remaining notes are on the crystal's structure and ground state.", "The crystal lies 116 meV per atom above another structure of this formula, one built by analogy with a form of AcMg₃Bi₃, in space group R-3."]}, "run_times": {"this_property": ["HSE06 single point with band energies (14 atoms, 54 k-points, bands at 3 k-points): 83 s on 32 vCPUs (Intel Xeon).", "HSE06 single point with band energies (14 atoms, 20 k-points, bands at 3 k-points): 21 s on 16 vCPUs (AMD EPYC).", "HSE06+SOC single point (14 atoms, 20 k-points): 58 s on 32 vCPUs (AMD EPYC).", "HSE06+SOC single point with band energies (14 atoms, 20 k-points, bands at 3 k-points): 4.9 min on 32 vCPUs (Intel Xeon).", "Together these used 3.9 vCPU-hours."]}}